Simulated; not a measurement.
{"formula": "MgO", "space_group": "Fm-3m", "property": "relaxed structure and ground state", "method": {"name": "r²SCAN", "program": "VASP 6.6.1", "in_general": "The crystal is relaxed with density functional theory in VASP, a plane-wave PAW code, using r²SCAN, a meta-GGA functional, with spin. DFT starts from a learned potential's guess (PET-MAD or PET-OMat) where that lies near the starting structure, and from the starting structure too where the guess goes far. A few collinear magnetic orders are tried wherever a moment survives, and the relaxation keeps the starting symmetry unless such an order lowers it. All this is at 0 K, for perfectly ordered crystals, without zero-point energy, spin–orbit coupling, a Hubbard U or long-range dispersion forces. VASP gives the energies, forces and stresses, and our own optimiser moves the atoms and the cell, with the stress corrected for the finite cutoff."}, "structure": {"cell": {"a": 4.195}, "sites": [["Mg", "4a", 0, 0, 0], ["O", "4b", 0.5, 0.5, 0.5]], "relaxed_in": "r²SCAN", "starting_structure": "a measured one from the Crystallography Open Database", "before_relaxation": {"space_group": "Fm-3m", "cell": {"a": 4.212}, "sites": [["Mg", "4a", 0, 0, 0], ["O", "4b", 0.5, 0.5, 0.5]]}}, "values": {"volume_Å3_per_atom": 9.23, "density_g_per_cm3": 3.63, "formation_energy_eV_per_atom": -3.001, "cohesive_energy_eV_per_atom": 5.26, "band_gap_eV": 5.73, "least_direct_gap_eV": 5.73, "magnetic_order": "none"}, "measured": ["Measured at 298 K: a = 4.212 Å (Fiquet et al., Physics and Chemistry of Minerals, 1999; COD 9006768). The relaxed volume is 1.2% smaller."], "notes_on_the_results": {"notes": ["Relaxed MgO: space group Fm-3m, 2 atoms in the primitive cell, 9.23 Å³ per atom, 3.63 g/cm³", "Neighbours: Mg has 6 O at 2.10 Å [MgO₆ octahedron]. O has 6 Mg at 2.10 Å. The shortest Mg–Mg distance is 2.97 Å.", "Formation energy: −3.001 eV per atom, from hcp Mg (space group P6_3/mmc) and O₂ molecules.", "Cohesive energy: 5.26 eV per atom, from free atoms. The elements' own are Mg 1.71, O 2.81.", "Magnetism: no moments survive from a start with parallel spins.", "Band gap (r²SCAN): 5.73 eV, direct, at Γ."]}, "run_times": {"this_calculation": ["VASP, r²SCAN single point, 2 runs (2 atoms): 10 s (10×10×10 k-mesh) and 20 s (6×6×6 k-mesh, spin-polarised, light settings) on 16 vCPUs.", "The learned potential PET-OMat, finite-difference Hessian to precondition DFT's relaxation (2 atoms): 10 s on 4 vCPUs (AMD EPYC).", "VASP, r²SCAN relaxation (2 atoms, 6×6×6 k-mesh, 2 steps): 14 s on 16 vCPUs (Intel Xeon).", "VASP, r²SCAN single point with band energies (2 atoms, 8×8×8 k-mesh, bands at 110 k-points): 15 s on 16 vCPUs (Intel Xeon).", "Together these used 16 vCPU-minutes."]}}